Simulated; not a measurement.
{"formula": "Y5Zr", "space_group": "Cmmm", "property": "a calculation that gave no result", "of": {"calculation": "a calculation of field gradients", "settings": {"element": "Zr", "spin_orbit": false}}, "method": {"name": "a calculation of field gradients, for the crystal as relaxed in r²SCAN", "program": "dft"}, "caution": "The crystal's structure or ground state is in some doubt; see the notes after the results.", "structure": {"cell": {"a": 5.047, "b": 14.67, "c": 5.054}, "sites": [["Y", "2a", 0, 0, 0], ["Y", "4i", 0, 0.3397, 0], ["Y", "4j", 0, 0.1596, 0.5], ["Zr", "2c", 0.5, 0, 0.5]], "relaxed_in": "r²SCAN", "starting_structure": "a calculated one from the Alexandria database"}, "ground_state": {"method": "r²SCAN", "program": "dft", "energy_above_hull_meV_per_atom": 118, "magnetic_order": "antiferromagnetic", "kind_of_order_is_decided_in_this_method": false}, "notes_on_the_results": {"notes": ["The electrons settled in another state when they were calculated again.", "The remaining notes are on the crystal's structure and ground state.", "Another structure of this formula, one from Alexandria in space group Cm, lies 46 meV per atom below the crystal.", "The magnetic order is undecided, since the lowest states are too close to rank with confidence. DFT often gives a metal weak moments that the real one lacks, so this one's may not be real.", "In its magnetic order, a distortion shifts atoms by up to 0.05 Å, which is averaged out in the structure that is given."]}, "run_times": {"this_calculation": ["r²SCAN single point with electric field gradients, with its SCF unconverged (24 atoms, 308 k-points, spin-polarised): 13 min on 16 vCPUs (Intel Xeon).", "r²SCAN single point with electric field gradients (24 atoms, 128 k-points, spin-polarised): 4.2 min on 16 vCPUs (AMD EPYC).", "r²SCAN single point with electric field gradients (24 atoms, 128 k-points, spin-polarised): 30 min on 32 vCPUs (Intel Xeon).", "Together these used 21 vCPU-hours."]}}